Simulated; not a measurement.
{"formula": "NaH", "space_group": "Fm-3m", "property": "relaxed structure and ground state", "method": {"name": "vdW-DF2", "program": "VASP 6.6.1", "in_general": "The crystal is relaxed with density functional theory in VASP, a plane-wave PAW code, using vdW-DF2, a nonlocal van der Waals functional, with spin. DFT starts from a learned potential's guess (PET-MAD or PET-OMat) where that lies near the starting structure, and from the starting structure too where the guess goes far. A few collinear magnetic orders are tried wherever a moment survives, and the relaxation keeps the starting symmetry unless such an order lowers it. All this is at 0 K, for perfectly ordered crystals, without zero-point energy, spin–orbit coupling or a Hubbard U. VASP gives the energies, forces and stresses, and our own optimiser moves the atoms and the cell, with the stress corrected for the finite cutoff."}, "values": {"volume_Å3_per_atom": 13.89, "density_g_per_cm3": 1.43, "formation_energy_eV_per_atom": -0.362, "band_gap_eV": 4.18, "least_direct_gap_eV": 4.95, "magnetic_order": "none"}, "structure": {"cell": {"a": 4.808}, "sites": [["Na", "4a", 0, 0, 0], ["H", "4b", 0.5, 0.5, 0.5]], "relaxed_in": "vdW-DF2", "starting_structure": "a measured one from the Crystallography Open Database", "before_relaxation": {"space_group": "Fm-3m", "cell": {"a": 4.88}, "sites": [["Na", "4a", 0, 0, 0], ["H", "4b", 0.5, 0.5, 0.5]]}}, "measured": ["Measured at an unlisted temperature: a = 4.880 Å (Wyckoff, Crystal Structures, volume 1, 1963; COD 9008680). The relaxed volume is 4.4% smaller."], "notes_on_the_results": {"notes": ["Relaxed NaH: space group Fm-3m, 2 atoms in the primitive cell, 13.89 Å³ per atom, 1.43 g/cm³", "Neighbours: Na has 6 H at 2.40 Å [NaH₆ octahedron]. H has 6 Na at 2.40 Å. The shortest Na–Na distance is 3.40 Å.", "Formation energy: −0.362 eV per atom, from bcc Na (space group Im-3m) and H₂ molecules.", "Magnetism: no moments survive from a start with parallel spins.", "Band gap (vdW-DF2): 4.18 eV, indirect, from W to L. The least direct gap is 4.95 eV, at L."]}, "run_times": {"this_calculation": ["VASP, vdW-DF2 single point, 2 runs (2 atoms): 9 s (6×6×6 k-mesh, spin-polarised, light settings) and 9 s (9×9×9 k-mesh) on 16 vCPUs.", "The learned potential PET-OMat, finite-difference Hessian to precondition DFT's relaxation (2 atoms): 9 s on 4 vCPUs (AMD EPYC).", "VASP, vdW-DF2 relaxation (2 atoms, 6×6×6 k-mesh, 4 steps): 19 s on 16 vCPUs (Intel Xeon).", "VASP, vdW-DF2 single point with band energies (2 atoms, 7×7×7 k-mesh, bands at 80 k-points): 13 s on 16 vCPUs (AMD EPYC).", "Together these used 14 vCPU-minutes."]}}